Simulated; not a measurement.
{"formula": "MoCrFe", "space_group": "Imma", "property": "orbital make-up of the electronic states", "method": {"name": "r²SCAN, with Löwdin's projections of the states", "program": "our DFT code", "known_error": "In our tests on 61 crystals, our DFT code and VASP agreed within 0.05 eV on a centre and 1 point on a share nine times in ten, but another choice of orbitals often changes a share by 10 to 60% of itself, and typically moves a centre by 0.1 eV, or by 0.3 for an early metal's d and 0.7 for a metal's p."}, "notes": ["Our DFT code projects the states on free atoms' orbitals, made orthogonal by Löwdin's method, and our own script averages over energy, so counts and shares are approximate.", "A shell's centre is the mean energy of the middle 80% of its filled states, over all its element's atoms, and its marks are the means around their 10% and 90% points. Its count includes its share of the bonds, so a formally empty shell has one too.", "Energies are from the Fermi level, and states are counted down to −12 eV, or −17 for Mo 4d and Cr 3d. A shell may have gaps between its marks, so its centre is a mean and needn't be a level. Weight in a distant band can pull a mark far out, and the centre too.", "Densities of states are of both spins, and are converged to about 5%, except beside narrow peaks and in dips. Those at the Fermi level are averaged over about 0.1 eV, so beside a steep edge they take in its tail.", "The rest of the states lies in shells that aren't named, such as most elements' outer s, or in no orbital, as between the atoms. Most metals' empty p shells aren't projected on, so their neighbours' counts and shares take in part of that weight.", "The remaining notes are on the crystal's structure and ground state.", "r²SCAN puts the magnetic metals Cr, Fe and Co too low in energy beside many of their compounds, so one that has been made can seem unstable, most of all where that element is among its competing phases.", "r²SCAN can give a metal moments that are too large, or that the real one lacks, and can choose the wrong order."], "caution": "The crystal's structure or ground state is in some doubt; see the notes after the results.", "values": {"filled_shells": {"Mo 4d": {"electrons_per_atom": 5.3, "centre_eV": -2.54, "lower_mark_eV": -4.7, "upper_mark_eV": -0.5}, "Cr 3d": {"electrons_per_atom": 5.2, "centre_eV": -2.2, "lower_mark_eV": -4.4, "upper_mark_eV": -0.5}, "Fe 3d": {"electrons_per_atom": 6.7, "centre_eV": -2.77, "lower_mark_eV": -4.6, "upper_mark_eV": -0.8}}, "states_at_the_fermi_level_per_eV_per_atom": 1.03, "mean_states_per_eV_per_atom_in_ranges_from_the_fermi_level": {"−1.5 to 0 eV": 1.03, "−0.3 to 0 eV": 1.02, "0 to 0.3 eV": 0.97, "0 to 1.5 eV": 1.07}, "shares_at_the_fermi_level_percent": {"Mo 4d": 35, "Cr 3d": 31, "Fe 3d": 28, "the rest": 6}, "states_at_the_fermi_level_per_eV_per_atom_of_its_element": {"Mo 4d": 1.07, "Cr 3d": 0.95, "Fe 3d": 0.86}}, "structure": {"cell": {"a": 4.682, "b": 4.721, "c": 6.901}, "sites": [["Mo", "4e", 0, 0.25, 0.6253], ["Cr", "4c", 0.25, 0.25, 0.25], ["Fe", "4a", 0, 0, 0]], "relaxed_in": "r²SCAN", "starting_structure": "a calculated one from the Alexandria database"}, "ground_state": {"method": "r²SCAN", "program": "our DFT code", "energy_above_hull_meV_per_atom": 243, "magnetic_order": "antiferromagnetic"}, "notes_on_the_results": {"notes": ["Within 1.5 eV of the Fermi level the density of states, per eV and atom and averaged over about 0.1 eV, is highest (1.56) at the upper end of that range. Within 1.5 eV of the Fermi level it is lowest (0.79) at −1.05 eV.", "The remaining notes are on the crystal's structure and ground state.", "In its magnetic order, a distortion strains the crystal by up to 0.5%, which is averaged out in the structure that is given."]}, "run_times": {"this_property": ["Our DFT code, r²SCAN single point with density of states (12 atoms, 9×9×9 k-mesh, 16×16×16 k-mesh for the density of states, spin-polarised): 2.6 min on 16 vCPUs (AMD EPYC)."]}}